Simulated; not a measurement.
{"formula": "Cr3CoAs4", "space_group": "P2/m", "property": "magnetocrystalline anisotropy and orbital moments", "method": {"name": "r²SCAN with spin–orbit coupling, in the projected form, by second variation, summed by tetrahedra, without the spins' canting", "program": "dft", "known_error": "On 20 ferromagnetic metals in our tests, given their measured structures and orders, it had the measured easy direction for 16 and the anisotropy constant within a factor of two for 10, but another order can reverse its sign. r²SCAN has no unique form for spins that can tilt. On 60 random magnets with small cells, in the DFT code but with smearing, older PAW data and coarser k-meshes, the spin–orbit part in its multicollinear form, which we trust less, differed from the projected form's by a median of 21%, and had the other sign for 6."}, "notes": ["These values belong to the calculated collinear order, which may well not be the real one, and another order would have others.", "The anisotropy field is 2K/M, the magnetic hardness is √(K/μ₀M²), and the bound on the energy product is for a coercivity as large as that field.", "The anisotropy is for 0 K, and includes the dipolar energy. We haven't tested the orbital moments against measurements.", "The remaining notes are on the crystal's structure and ground state.", "r²SCAN puts the magnetic metals Cr, Fe and Co too low in energy beside many of their compounds, so one that has been made can seem unstable, most of all where that element is among its competing phases.", "r²SCAN can give a metal moments that are too large, or that the real one lacks, and can choose the wrong order.", "r²SCAN's large moments on Cr made several metals' volumes over 5% too large in our tests."], "caution": "Some of these results are doubtful; see the notes after them.", "values": {"anisotropy_constant_MJ_per_m3": 0.1, "anisotropy_energy_meV_per_magnetic_atom": 0.02, "easy_axis": "b", "hard_axis": "[1 0 0.37]", "direction_is_clear_of_the_k_point_error": true, "anisotropy_field_T": 0.73, "magnetic_hardness_parameter": 1.03, "bound_on_the_energy_product_kJ_per_m3": 24, "spin_magnetisation_T": 0.35, "orbital_moments_μB": {"spins along b": {"Cr1": -0.008, "Cr2": -0.008, "Cr3": -0.004, "Co": 0.05}, "spins along [−0.52 0 1]": {"Cr1": -0.009, "Cr2": -0.008, "Cr3": -0.006, "Co": 0.041}}}, "structure": {"cell": {"a": 5.377, "b": 3.693, "c": 6.422, "beta": 90.19}, "sites": [["Cr", "1a", 0, 0, 0], ["Cr", "1d", 0.5, 0, 0], ["Cr", "1f", 0, 0.5, 0.5], ["Co", "1h", 0.5, 0.5, 0.5], ["As", "2m", 0.267, 0, 0.6598], ["As", "2n", 0.2575, 0.5, 0.1735]], "relaxed_in": "r²SCAN", "starting_structure": "a calculated one, made by putting other elements into a structure from the Materials Project or the Crystallography Open Database and relaxing it with the learned potential PET-OMat"}, "ground_state": {"method": "r²SCAN", "program": "dft", "energy_above_hull_meV_per_atom": 37, "magnetic_order": "ferrimagnetic"}, "notes_on_the_results": {"notes": ["In the calculated order, spins are opposed in all of the Cr1–Cr2 pairs at 2.69 Å and in none of the Co–Co pairs at 3.69 Å. An element's sites are numbered as they come in the structure. The real crystal's pattern can be another.", "Spin–orbit coupling is added to the collinear state by second variation. In r²SCAN the spin moments within atomic spheres are Cr1 2.92, Cr2 −2.60, Cr3 2.84, Co 0.91, As1 −0.11, As2 −0.07 μB. The magnetic atoms are taken to be those of Cr1, Cr2, Cr3 and Co.", "The easiest direction is b. Spins along [−0.52 0 1] cost 0.0201 meV per magnetic atom more, and along [1 0 0.37], the hardest, 0.0842. The barrier between the first two is K = 0.101 MJ/m³, to within about 0.045 from the k-points and how they are summed.", "In meV per magnetic atom, the energy along [−0.52 0 1] less that along b is made of +0.0087 from spin–orbit coupling in second variation with smearing, −0.0028 from removing the smearing and +0.0142 from the dipolar fields between the atoms (without a sample's shape). Half the change in each element's spin–orbit energy is Cr +0.0011, Co −0.0143, As +0.0225. That splits what two elements cause together equally between them, and would add up to the first part if second order were exact.", "Orbital moments are means over a site's atoms, projected on orthogonalised (Löwdin) atomic orbitals, in second variation, and positive where parallel to the atom's spin.", "The elements' parts nearly cancel, so second variation may be far off a self-consistent result.", "The dipolar part is summed over the spin density of the run without spin–orbit coupling. It leaves out each atom's field on itself, taking an atom to be all the points that lie nearest to it. With touching spheres as the atoms, it would be +0.0144 meV per magnetic atom, in place of +0.0142.", "In its projected form, r²SCAN sees the spin density only along the direction that is being tested, so a tilt of the spins away from that direction has no exchange field. Symmetry lets the spins cant when they lie along some of these directions. The projected form leaves out the energy of that canting, which can exceed the whole anisotropy, and reverse its sign.", "The finest k-mesh has 2,400 points. The directions' energies are summed on it by tetrahedra, which have no smearing but converge more slowly with the k-mesh. The density, the spin and orbital moments and the elements' shares have a Gaussian smearing of 0.1 eV. The PAW data and the cutoff, of 561 eV, are the defaults of the DFT code.", "The remaining notes are on the crystal's structure and ground state.", "The crystal's relaxation began in space group Pm with 8 atoms in the primitive cell, and ended within 0.03 Å of the higher symmetry of space group P2/m.", "A non-collinear magnetic order, of which none was calculated, is likely to be lower.", "Against the structure on which the magnetic orders were first compared, the lowest one's relaxation strains the crystal by up to 3.7% and shifts atoms by up to 0.10 Å."]}, "run_times": {"this_property": ["r²SCAN single point (8 atoms, 300 k-points, spin-polarised): 62 s on 4 vCPUs (Intel Xeon).", "NumPy and SciPy, dipolar sum over the spin density: 6 s on 4 vCPUs (Intel Xeon).", "r²SCAN single point with force-theorem magnetic anisotropy, continued from the converged state (8 atoms, 300 k-points, 2,400-point k-mesh for the non-self-consistent bands, spin-polarised): 8.1 min on 4 vCPUs (Intel Xeon).", "Together these used 37 vCPU-minutes."]}}